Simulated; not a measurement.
{"formula": "Tl4Ce3S8", "space_group": "R-3m", "property": "relaxed structure and formation energy", "method": {"name": "r²SCAN+rVV10", "program": "our DFT code", "known_error": "On compounds with a large volume per atom in our tests, it missed measured formation enthalpies by 0.06 eV per atom and volumes by 1.7% on average. Its competing phases and elements may have used any of our builds. Put on one zero, their energies agreed within 0.13 meV per atom in nine of ten, but about one magnetic run in fifty ended in another state."}, "notes": ["A learned potential took the relaxation's first steps, and DFT finished it. No distortion of lower symmetry was looked for, except any that an order of spins or orbitals brings, so the crystal may be unstable against one.", "The values with spin–orbit coupling rest on a further run, with no atom moved. All the others leave it out. In our tests on six compounds, our DFT code and VASP differed by 0.01 eV per atom on average in the coupling's effect on the formation energy.", "The hull is built from a list of measured and predicted phases of these elements, in the same method. Most of those were relaxed by a learned potential and then loosely by DFT, which in a few left the potential's cell as it was.", "Without spin–orbit coupling, which lowers free atoms of Tl, Pb, Bi and Po, the cohesive energy is too high.", "A label such as Tl1 counts that element's sites, in the structure's order.", "The formation energy is relative to hcp Tl, fcc Ce and orthorhombic S₈.", "Our list of phases has no other structure of this formula, so none was compared.", "r²SCAN leaves the 4f electron of trivalent Ce at the Fermi level, which can make an insulator a metal. A partly filled 4f shell has several states in r²SCAN, and a calculation can end in one that is up to 0.1 eV per atom above the lowest.", "Its two gaps alone don't show whether spin–orbit coupling has inverted the bands.", "With spin–orbit coupling a gap in r²SCAN+rVV10 is usually too narrow, unless the bands are inverted, so it needn't be nearer the real one than the gap without."], "caution": "Some of these results are doubtful; see the notes after them.", "structure": {"cell": {"a": 8.295, "c": 23.043}, "sites": [["Tl", "3a", 0, 0, 0], ["Tl", "3b", 0, 0, 0.5], ["Tl", "6c", 0, 0, 0.3592], ["Ce", "9d", 0.5, 0, 0.5], ["S", "6c", 0, 0, 0.2268], ["S", "18h", 0.1504, 0.8496, 0.1016]], "relaxed_in": "r²SCAN+rVV10", "before_relaxation": {"source": "a calculated one from the Alexandria database", "space_group": "R-3m", "cell": {"a": 8.39, "c": 23.297}, "sites": [["Tl", "3a", 0, 0, 0], ["Tl", "3b", 0, 0, 0.5], ["Tl", "6c", 0, 0, 0.3592], ["Ce", "9d", 0.5, 0, 0.5], ["S", "6c", 0, 0, 0.2257], ["S", "18h", 0.1495, 0.8505, 0.1027]]}}, "values": {"formation_energy_eV_per_atom": -1.306, "energy_above_hull_meV_per_atom": 133, "cohesive_energy_eV_per_atom": 4.44, "band_gap_eV": 0.31, "gap_is_direct": false, "least_direct_gap_eV": 0.34, "density_g_per_cm3": 5.42, "volume_Å3_per_atom": 30.51, "magnetic_order": "none", "formation_energy_with_spin_orbit_eV_per_atom": -1.271, "band_gap_with_spin_orbit_eV": 0.18, "least_direct_gap_with_spin_orbit_eV": 0.2, "dimensions_of_bonding": 3, "is_polar": false, "nearest_neighbours_Å": {"Ce–S": 2.73, "Tl–S": 3.03}, "neighbours": {"Tl1": "6 S at 3.19 Å", "Tl2": "6 S at 3.03 Å and 2 Tl at 3.24 Å [TlS₆ octahedron, angles 82 to 98°]", "Tl3": "4 S (1 at 3.05 and 3 at 3.15 Å) and 1 Tl at 3.24 Å [TlS₄, with angles of 92 and 124°]", "Ce": "6 S (4 at 2.73 and 2 at 2.77 Å) [CeS₆ octahedron, angles 82 to 98°]", "S1": "3 Ce at 2.77 Å and 1 Tl at 3.05 Å", "S2": "2 Ce at 2.73 Å (99° apart) and 3 Tl (1 at 3.03, 1 at 3.15 and 1 at 3.19 Å)"}, "lowest_mixture_of_other_formulas": [{"formula": "Tl4CeS4", "space_group": "C2/m", "share_of_atoms": 0.552, "formation_energy_eV_per_atom": -1.008, "structure_is_from": "Alexandria"}, {"formula": "Ce3S5", "space_group": "Pnma", "share_of_atoms": 0.256, "formation_energy_eV_per_atom": -2.321, "structure_is_by_analogy": true}, {"formula": "TlCe2S6", "space_group": "Immm", "share_of_atoms": 0.192, "formation_energy_eV_per_atom": -1.504, "structure_is_by_analogy": true}], "energy_above_that_mixture_meV_per_atom": 133}, "notes_on_the_results": {"notes": ["With a gap as narrow as this crystal's, r²SCAN+rVV10 can put the wrong valley lowest, as it does in Ge.", "Through its 6 S, Tl1 shares edges with 6 Ce, and corners with 12 Tl (Tl–S–Tl 99 to 162°). Through its 6 S, Tl2 shares faces with 2 Tl, edges with 6 Ce, and corners with 6 Tl (Tl–S–Tl 162°). Through its 4 S, Tl3 shares a face with 1 Tl, and corners with 3 Tl (Tl–S–Tl 99°) and 9 Ce. Through its 6 S, Ce shares edges with 4 Tl and 4 Ce, and corners with 6 Tl.", "No moments survive from a start with parallel spins.", "The band gap is indirect, from the zone-boundary point k = (0, 0.5, 1) to the zone-boundary point k = (0, 0, 1.5). The least direct gap lies at the zone-boundary point k = (0, 0.5, 1). Here k is in the reciprocal axes of the conventional cell.", "In r²SCAN+rVV10, a gap as narrow as this crystal's is often half the real one, or less.", "Its Ce comes out tetravalent, with no moment, which is doubtful in a compound without N, O, F or Cl: in our tests Ce was trivalent in all 30 such compounds that had a gap and a measured structure, though most of their formulas ask for that. So the real crystal, if it exists, may have moments on Ce, and then a narrower gap or none, whatever the method's usual error."]}, "run_times": {"relaxation_and_ground_state": ["The learned potential PET-MAD, first guess at the structure, which DFT may not use (15 atoms): 9 s on 4 vCPUs (AMD EPYC).", "Our DFT code, r²SCAN+rVV10 single point, 3 runs (15 atoms): from 5 s (50 k-points, light settings) to 8 s (25 k-points, spin-polarised) on 4 vCPUs (AMD EPYC), summing to 18 s.", "Our DFT code, r²SCAN+rVV10 single point (15 atoms, 128 k-points): 9 s on 16 vCPUs (Intel Xeon).", "Our DFT code, r²SCAN+rVV10 relaxation, 2 runs (15 atoms): 11 s (50 k-points, 5 steps) and 11 s (108 k-points, 2 steps) on 16 vCPUs (Intel Xeon).", "Our DFT code, r²SCAN+rVV10 single point (15 atoms, 50 k-points, spin-polarised, light settings): 31 s on 4 vCPUs (AMD EPYC).", "Our DFT code, r²SCAN+rVV10 single point with band energies, 3 runs (15 atoms, 4×4×4 k-mesh): from 7 s (bands at 29 k-points) to 12 s (bands at 51 k-points) on 16 vCPUs (Intel Xeon), summing to 30 s.", "Our DFT code, r²SCAN+rVV10+SOC single point with band energies, 2 runs (15 atoms, 3×3×3 k-mesh): 10 s (with a search for the band edges over many further k-points) and 13 s (bands at 9 k-points) on 16 vCPUs (Intel Xeon).", "Together these used 26 vCPU-minutes."]}}